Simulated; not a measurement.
{"fragment": "CH3C(CH2)OH", "formula": "C3H6O", "face": "Ir(100)", "about": "Part of a network of reactions for the thermal atomic layer deposition of Ir on itself. The slab was cut from the crystal at rev-vdW-DF2's lattice (a = 3.859 Å), and is 7.7 Å thick, with its lowest 60% of atoms held. In rev-vdW-DF2 its surface energy is 22% above that of the lowest face that was tried, (111). In rev-vdW-DF2's tests of this slab with Cl, CO and an adatom, a finer k-mesh than the energies' moved an energy of adsorption by up to 0.009 eV (0.5%), a wider cell (where the site was the same) by 0.02 eV (0.9%), and more held layers by 0.06 eV (3.3%), where the percentages are of those energies' mean size. This face is as it was cut. A real clean Ir(100) takes on a denser, nearly hexagonal top layer, which many adsorbates undo, and which wasn't calculated.", "method": "Plane-wave PAW DFT. rev-vdW-DF2 made the structures and vibrations, from starts that learned potentials proposed, and r²SCAN+rVV10, optB88-vdW and RPBE are single points on those structures. optB88-vdW is close kin to rev-vdW-DF2, so their agreement shows little, and RPBE has no dispersion, so it binds large fragments too weakly. A star marks what is adsorbed. Each fragment is alone in its cell on a clean face, where a film that grows is crowded and rough. Energies are electronic, with no zero-point energy unless they say so. The slab is Ir80, with its lowest 48 atoms held, in a cell of 1.19 nm² by 25 Å, with a dipole correction. Its k-mesh is 2×2 shifted for structures and 3×3 shifted for energies, which are extrapolated from a Gaussian smearing of 0.2 eV. Each energy had a search for lower electronic states. rev-vdW-DF2's also tested for a magnet, and the other methods have spin only where it found one. Free molecules and solids were relaxed in rev-vdW-DF2 too, in cells and meshes of their own, and each method has one cutoff for them and the slab. Atoms count as bonded within 1.22 times the sum of their covalent radii plus 0.1 Å, and hollows of different stacking aren't told apart. Wavenumbers are with the slab held still, so by the reduced mass the stretch of a bond to one of its atoms is too low, by up to about half where that atom is much the lighter.", "search": "The learned potential PET-MAD relaxed 112 starts, which were made by docking it at random sites. It then tried 64 changes to the lowest. Another learned potential relaxed 144 more starts. DFT relaxed 5 of the proposed structures.", "known_errors": ["Against 9 binding energies of H, O and small molecules on Ru, Rh and Ir, derived from measurements, the mean absolute error was 0.33 eV (29% of the mean size) in rev-vdW-DF2, 0.49 (43%) in r²SCAN+rVV10, 0.33 (29%) in optB88-vdW and 0.29 (25%) in RPBE. In rev-vdW-DF2, all of them were too strong. RPBE's error is mostly that of NH₃ and two alkanes, which it binds too weakly or not at all. In rev-vdW-DF2, 7 differences between them of over 0.2 eV (0.61 on average) were 25% off, and 100% had the right sign. So rev-vdW-DF2 missed our pass mark (0.2 eV and 25%, with differences under 50% off and 85% right in sign). Trends between faces are barely tested. No measured case had a halogen, a precursor or a large ligand, or was on Mo or a compound.", "A random 75 early fragments were searched again, about three times as hard and from another seed. In rev-vdW-DF2 that found a state over 0.1 eV lower (3% of a mean formation energy) in 6 of them, by at most 0.8 eV. The larger ones among them had had about 50 to 65 starts on PET-MAD, where later ones have 112."], "first_starts_that_became_something_else_on_PET-MAD": {"CH3C(CH)OH* + H*": 1}, "adsorption_energy_eV": {"reaction": "CH3C(CH2)OH(g) → CH3C(CH2)OH*", "rev-vdW-DF2": -1.83, "r²SCAN+rVV10": -2.15, "optB88-vdW": -1.79, "RPBE": -0.61, "range": "1.54 eV, 97% of their mean size (0.36 eV without RPBE)", "signs": "agree"}, "formation_energy_eV": {"reaction": "3 CH4(g) + H2O(g) → CH3C(CH2)OH* + 4 H2(g)", "rev-vdW-DF2": 1.52, "r²SCAN+rVV10": 1.58, "optB88-vdW": 1.52, "RPBE": 3.11, "range": "1.59 eV, 82% of their mean size (0.06 eV without RPBE)", "signs": "agree"}, "desorption": {"about": "Whole, by detailed balance with an ideal gas, assuming that every collision sticks with no barrier, on 15 sites a nm². It may react sooner. The adsorbate's atoms vibrate harmonically on a rigid slab, with imaginary modes and those under 50 cm⁻¹ raised to that, which understates the entropy of what is loosely bound.", "°C": [200, 300, 400], "rev-vdW-DF2_zero_point_change_on_adsorbing_eV": 0.02, "free_energy_of_adsorption_at_10_Pa_eV": {"rev-vdW-DF2": [-0.44, -0.16, 0.12], "r²SCAN+rVV10": [-0.76, -0.48, -0.2], "optB88-vdW": [-0.41, -0.12, 0.16], "RPBE": [0.77, 1.06, 1.34]}, "log10_rate_constant_per_s": {"rev-vdW-DF2": [-0.7, 2.6, 4.9], "r²SCAN+rVV10": [-4.1, -0.2, 2.5], "optB88-vdW": [-0.3, 2.9, 5.1], "RPBE": [12.3, 13.3, 14.0], "range": [16.4, 13.5, 11.5], "range_without_RPBE": [3.8, 3.1, 2.6]}}, "in_rev-vdW-DF2": {"bonded": "C to 1 Ir (×2); O to 1 Ir", "bonds_to_the_slab_Å": {"C1–Ir(s)": [2.15], "C4–Ir(s)": [2.11], "O9–Ir(s)": [2.27]}, "own_bonds_Å": {"C1–C4": 1.5, "C4–C5": 1.51, "C4–O9": 1.48}, "bader_charge_e": -0.09, "bader_charges_e": {"C1": -0.12, "C4": 0.27, "C5": 0.02, "O9": -0.98}, "work_function_eV": {"clean": 5.81, "with_it": 5.02}, "d_band_centre_of_the_bonded_atoms_when_clean_eV": -2.02, "largest_move_of_a_slab_atom_Å": 0.08, "wavenumbers_cm-1": "100 114 121 220 270 300 363 424 472 588 597 656 706 895 968 1004 1048 1068 1122 1275 1347 1367 1416 1426 2905 2939 2978 3014 3018 3528", "poses_and_their_eV_above_it_on_the_structures_mesh": [["C to 1 Ir (×2); O to 1 Ir", 0.0], ["C to 1 Ir (×2); O to 1 Ir", 0.04]], "structure_Å": "C1 0.00 0.00 2.06; H2 0.27 -0.93 2.58; H3 0.53 0.86 2.51; C4 -1.49 0.19 2.03; C5 -2.28 -0.57 3.07; H6 -2.08 -1.65 2.98; H7 -3.37 -0.42 2.94; H8 -1.99 -0.24 4.09; O9 -1.78 1.64 2.16; H10 -2.73 1.71 2.43; Ir(s) 0.74 -0.27 0.06; Ir(s) -1.96 -0.30 0.04; Ir(s) -1.97 2.47 0.06"}, "run_times": ["a search for a fragment's poses with the learned potential PET-MAD (90 atoms): 778 s on 16 vCPUs (Intel Xeon).", "relaxations with a learned potential, and not DFT (90 atoms): 24 s on one shared H100.", "rev-vdW-DF2 relaxation of a slab, 6 runs (80 to 90 atoms): 58 to 607 s each on 16 vCPUs (AMD EPYC, Intel Xeon).", "rev-vdW-DF2 single point on a slab, with a search for lower electronic states, 3 runs (80 to 90 atoms): 29 to 641 s each on 16 vCPUs (AMD EPYC).", "r²SCAN+rVV10 single point on a slab, with a search for lower electronic states, 2 runs (80 to 90 atoms): 193 to 572 s each on 16 vCPUs (AMD EPYC, Intel Xeon).", "optB88-vdW single point on a slab, with a search for lower electronic states, 2 runs (80 to 90 atoms): 49 to 168 s each on 16 vCPUs (AMD EPYC, Intel Xeon).", "RPBE single point on a slab, with a search for lower electronic states, 2 runs (80 to 90 atoms): 56 to 58 s each on 16 vCPUs (AMD EPYC).", "rev-vdW-DF2 force constants of an adsorbate by finite differences in the DFT code, 2 runs (90 atoms): 571 to 2,263 s each on 16 vCPUs (AMD EPYC, Intel Xeon)."]}